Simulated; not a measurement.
{"formula": "La2Ir4GeP3", "space_group": "P-4m2", "property": "electric field gradients and quadrupole couplings", "method": {"name": "r²SCAN", "program": "dft", "known_error": "These runs use's own PAW data, which differ from the ground state's."}, "notes": ["The gradients are for atoms at rest. Vzz is the tensor's principal value of largest size. A coupling is the size of eQVzz/h, for the isotope's tabulated quadrupole moment Q (Stone, IAEA, INDC(NDS)-0833, 2021). A site's number counts its element's sites in the structure's order.", "Spin–orbit coupling is left out, which can move the gradients at and beside Ir. In our tests it moved some heavy elements' by next to nothing, and Bi's in Bi₂Se₃ by over half."], "caution": "Some of these results are doubtful; see the notes after them.", "values": {"sites": {"La": {"Vzz_1e21_V_per_m2": -3.65, "asymmetry": 0.79, "isotope": "139La", "quadrupole_coupling_size_MHz": 18.2, "highest_NQR_line_MHz": 3.64}, "Ir1": {"Vzz_1e21_V_per_m2": -18.3, "asymmetry": 0.0, "Vzz_axis": "along c", "isotope": "191Ir", "quadrupole_coupling_size_MHz": 361, "highest_NQR_line_MHz": 181}, "Ir2": {"Vzz_1e21_V_per_m2": -17.3, "asymmetry": 0.0, "Vzz_axis": "along c", "isotope": "191Ir", "quadrupole_coupling_size_MHz": 341, "highest_NQR_line_MHz": 170}, "Ir3": {"Vzz_1e21_V_per_m2": -4.23, "asymmetry": 0.4, "Vzz_axis": "along c (towards a neighbouring P)", "isotope": "191Ir", "quadrupole_coupling_size_MHz": 83.4, "highest_NQR_line_MHz": 42.8}, "Ge": {"Vzz_1e21_V_per_m2": -8.31, "asymmetry": 0.0, "isotope": "73Ge", "quadrupole_coupling_size_MHz": 39.4, "highest_NQR_line_MHz": 6.56}, "P1": {"Vzz_1e21_V_per_m2": -2.44, "asymmetry": 0.0}, "P2": {"Vzz_1e21_V_per_m2": -1.19, "asymmetry": 0.25}}}, "structure": {"cell": {"a": 4.191, "c": 9.866}, "sites": [["La", "2g", 0, 0.5, 0.2546], ["Ir", "1a", 0, 0, 0], ["Ir", "1b", 0.5, 0.5, 0], ["Ir", "2g", 0, 0.5, 0.625], ["Ge", "1c", 0.5, 0.5, 0.5], ["P", "1d", 0, 0, 0.5], ["P", "2g", 0, 0.5, 0.8642]], "relaxed_in": "r²SCAN", "starting_structure": "a calculated one from the Alexandria database"}, "ground_state": {"method": "r²SCAN", "program": "dft", "energy_above_hull_meV_per_atom": 56, "magnetic_order": "none"}, "notes_on_the_results": {"notes": ["By Löwdin's projections in the DFT code, Ir1's d orbitals hold 8.03 electrons, and dxy + dx²−y² − (dxz + dyz)/2 − dz² is −0.20, with z along the axis of Vzz; Ir2's d orbitals hold 8.03 electrons, and dxy + dx²−y² − (dxz + dyz)/2 − dz² is −0.21, with z along the axis of Vzz; Ir3's d orbitals hold 8.06 electrons, and dxy + dx²−y² − (dxz + dyz)/2 − dz² is −0.06, with z along the axis of Vzz. These counts move charge from anions to cations, so they compare only between sites with like neighbours, and to about 0.03 electron. A positive imbalance makes Vzz more positive, but uneven p orbitals, which aren't counted, often outweigh it.", "The gradient at Ir1, Ir2 and Ir3 is less sure than the known error says.", "At La, Ge, P1 and P2, a coarser mesh of k-points may change the gradient by up to a quarter, or by 0.04 × 10²¹ V/m² where it is small."]}, "run_times": {"this_property": ["r²SCAN single point with electric field gradients (10 atoms, 2,352 k-points): 2.8 min on 4 vCPUs (Intel Xeon).", "r²SCAN single point with electric field gradients on a coarser k-mesh as a check (10 atoms, 1,152 k-points): 56 s on 4 vCPUs (Intel Xeon).", "r²SCAN single point (10 atoms, 576 k-points): 75 s on 4 vCPUs (Intel Xeon).", "Together these used 20 vCPU-minutes."]}}